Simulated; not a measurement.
{"formula": "PbS3", "space_group": "P2_1/m", "property": "point defect", "of": {"defect": "Pb vacancy"}, "method": {"name": "r²SCAN+rVV10 supercell at one k-point, searched from several starting structures in PBEsol, corrected for its size, and set against HSE06's band edges", "program": "VASP 6.6.1, with our DFT code for the band edges and the permittivity, and pydefect 0.10.1 for the correction"}, "notes": ["Only the nearest neighbours are listed, so longer bonds may be left out.", "The remaining notes are on the crystal's structure and ground state.", "Without spin–orbit coupling, the gap in r²SCAN+rVV10 of a compound of Pb, Bi or Po can be far wider than the real one, as it is in PbTe and Bi₂Te₃."], "caution": "Some of these results are doubtful; see the notes after them.", "structure": {"cell": {"a": 5.619, "b": 4.015, "c": 9.341, "beta": 105.21}, "sites": [["Pb", "2e", 0.1986, 0.25, 0.3607], ["S", "2e", 0.3483, 0.25, 0.861], ["S", "2e", 0.6947, 0.25, 0.9429], ["S", "2e", 0.7241, 0.25, 0.4414]], "relaxed_in": "r²SCAN+rVV10", "starting_structure": "a calculated one from the Alexandria database"}, "values": {"stable_charges": null, "transition_levels": null, "formation_energy_with_fermi_level_at_valence_band_top_eV": null, "formation_energy_with_fermi_level_in_mid_gap_eV": null}, "ground_state": {"method": "r²SCAN+rVV10", "program": "our DFT code", "energy_above_hull_meV_per_atom": 84, "magnetic_order": "none"}, "notes_on_the_results": {"notes": ["Charges from +2 to −2 were calculated, in a supercell of 48 atoms whose images lie 9.6 Å apart. There, at one mean-value k-point, away from Γ, VASP relaxed 14 defect structures with PBEsol, and then, with r²SCAN+rVV10, the best at each charge that the defect held. A relaxation stops, often at its first step in the second functional, once it is predicted to gain under 4 meV more in the first or 8 meV in the second, and that gain is counted. One that runs out of steps may have up to 50 meV left. The size correction (after Kumagai and Oba) uses a static permittivity of 13 to 40 by axis, from our DFT code's perturbation theory with r²SCAN. That functional gives this crystal a direct gap of only 0.46 eV, so the permittivity is a rough one, from a coarse k-mesh that avoids the points of high symmetry.", "The band edges are HSE06's, by our DFT code, 0.6 eV apart. Aligned by the mean electrostatic potential, HSE06's valence-band top lies 0.15 eV below r²SCAN+rVV10's, and its conduction-band bottom 0.09 eV above r²SCAN+rVV10's, whose gap is 0.35 eV with the supercell's settings. These values leave out spin–orbit coupling, which hardly changes the ground state's gap. Unless it is said below, a deep level stays put while those edges move, so its depth changes by that edge's shift.", "The defect's levels aren't settled, since at a charge of +2, +1, −1 and −2 the whole cell rearranged.", "The study goes on without counting those runs of the defect, so none of the numbers below is settled. That leaves no calculated state at a charge of +2 and +1, though one there may be stable. It may lie far lower, so any formation energy below may be far too high, and any charge beyond those that were calculated is a guess. The states that are counted give no level in the gap.", "At a charge of 0, one S atom nearby moves 1.2 Å towards the site, and then has 1 S at 2.09 Å.", "Formation energy, not settled: 1.12 eV with the Fermi level in mid-gap (1.12 eV at the valence-band top and 1.12 eV at the conduction-band bottom), under the conditions of growth that favour the defect most, with a chemical potential, counted from the element at 0 K, of −1.34 eV for Pb, in equilibrium with elemental S and solid PbS from the Materials Project. These energies put the crystal 84 meV per atom above its competing phases of other formulas, so it is taken as level with them, which narrows the chemical potentials' range or fixes them.", "At a charge of +2, +1, 0, −1 and −2 at least one starting structure didn't settle, or rearranged the whole cell, and is left out.", "These further numbers aren't settled. States at a charge of +2, +1, −1 and −2 aren't counted, since the whole cell rearranged. If they are counted, then by r²SCAN+rVV10's own states, at +2, +1, 0, −1 and −2, (+2/+1) lies 0.24 eV above the valence-band top, (+1/−2) lies 0.22 eV below the conduction-band bottom and the uncounted state at a charge of −1 misses being stable by 0.21 eV. The formation energy in mid-gap is then 1.03 eV, under the conditions of growth that favour the defect most."], "on_the_method": {"known_error": "This sort of defect wasn't checked systematically, but donors' levels deeper than 0.1 eV were 0.4 eV from measured ones on average, and anion vacancies' 0.6 eV; formation energies were 0.5 eV off for Schottky and Frenkel pairs, nearly all in halides, and a like calculation of neutral oxygen vacancies was 0.8 eV off."}}, "run_times": {"this_property": ["Our DFT code, r²SCAN single point, 2 runs (8 atoms): 5 s (48 k-points) and 7 s (180 k-points) on 4 vCPUs (AMD EPYC).", "Our DFT code, r²SCAN single point with band energies (8 atoms, 120 k-points, bands at 200 k-points): 7 s on 16 vCPUs (AMD EPYC).", "Our DFT code, r²SCAN single point with band energies, 2 runs (8 atoms, 120 k-points): 8 s (bands at 27 k-points) and 8 s (bands at 22 k-points) on 4 vCPUs (AMD EPYC).", "Our DFT code, HSE06 single point with band energies (8 atoms, 80 k-points, bands at 7 k-points): 82 s on 16 vCPUs (Intel Xeon).", "Our DFT code, r²SCAN single point with band energies (8 atoms, 105 k-points, bands at 4 k-points): 6 s on 4 vCPUs (AMD EPYC 9R45).", "Our DFT code, r²SCAN DFPT permittivity and Born charges with their ground state (8 atoms, 50 k-points): 2.6 min on 4 vCPUs (AMD EPYC 9R45).", "Our DFT code, r²SCAN DFPT Γ-point phonons with their ground state (8 atoms, 50 k-points): 14 min on 4 vCPUs (Intel Xeon Platinum 8488C).", "pydefect, finite-size charge corrections, 19 runs: 2 to 4 s each on 4 vCPUs, summing to 44 s.", "Its runs, timed or not, include those on the perfect crystal, and any on an element, but not those behind its hull of competing phases."]}}